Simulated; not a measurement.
{"formula": "C9H10ClNO5S", "space_group": "P-1", "property": "spin–orbit splittings at the band edges", "method": {"name": "r²SCAN with spin–orbit coupling", "program": "dft", "known_error": "In our tests on 11 semiconductors with no atom heavier than tellurium, r²SCAN's split-off energies were typically 5% under the measured ones (in Carrier and Wei, arXiv:cond-mat/0403409), while its gaps are usually too narrow, and its spin splittings have had only one test against measurement (Sakano et al., arXiv:1205.3005)."}, "notes": ["The bands, and so the gap, were made self-consistent with spin–orbit coupling, with no atom moved.", "The crystal has an inversion, which with time reversal keeps every level twofold, so no band's spins are split.", "Coordinates of k are in the reciprocal axes of the conventional cell."], "caution": "The crystal's structure or ground state is in some doubt; see the notes after the results.", "structure": {"cell": {"a": 5.39, "b": 10.299, "c": 10.427, "alpha": 74.06, "beta": 80.21, "gamma": 83.88}, "sites": [["C", "2i", 0.0839, 0.3584, 0.399], ["C", "2i", 0.0969, 0.8734, 0.4171], ["C", "2i", 0.1004, 0.1855, 0.6107], ["C", "2i", 0.1106, 0.7073, 0.6265], ["C", "2i", 0.185, 0.4861, 0.3058], ["C", "2i", 0.1863, 0.302, 0.5184], ["C", "2i", 0.204, 0.8225, 0.5339], ["C", "2i", 0.2605, 0.8459, 0.0045], ["C", "2i", 0.3314, 0.3284, 0.9976], ["H", "2i", 0.1575, 0.9264, 0.0447], ["H", "2i", 0.183, 0.144, 0.702], ["H", "2i", 0.1593, 0.372, 0.9566], ["H", "2i", 0.1635, 0.7523, 0.0406], ["H", "2i", 0.2919, 0.2929, 0.1071], ["H", "2i", 0.2953, 0.8783, 0.8946], ["H", "2i", 0.3352, 0.3525, 0.539], ["H", "2i", 0.3567, 0.8715, 0.5527], ["H", "2i", 0.3831, 0.6334, 0.297], ["H", "2i", 0.4775, 0.4009, 0.9653], ["O", "2i", 0.0973, 0.0425, 0.2189], ["O", "2i", 0.1518, 0.5276, 0.1882], ["O", "2i", 0.3157, 0.5479, 0.3647], ["O", "2i", 0.3858, 0.0386, 0.341], ["O", "2i", 0.5, 0.7665, 0.2178], ["N", "2i", 0.2008, 0.9932, 0.319], ["S", "2i", 0.4415, 0.184, 0.9351], ["Cl", "2i", 0.253, 0.6506, 0.7698]], "relaxed_in": "r²SCAN+rVV10", "starting_structure": "a measured one from the Crystallography Open Database"}, "values": {"r²SCAN_gap_without_the_coupling_eV": 1.97, "r²SCAN_gap_with_the_coupling_eV": 1.97, "valence_top_at": "zone-boundary point k = (0.5, 0, 0.5)", "conduction_bottom_at": "zone-boundary point k = (0.5, 0, 0.5)", "valence_spin_splitting_meV": 0, "valence_spin_splitting_coefficient_α_eV_Å": 0, "conduction_spin_splitting_meV": 0, "conduction_spin_splitting_coefficient_α_eV_Å": 0}, "ground_state": {"method": "r²SCAN+rVV10", "program": "dft", "energy_above_hull_meV_per_atom": 357, "magnetic_order": "none"}, "notes_on_the_results": {"notes": ["Without the coupling, neither edge is a threefold level that lies clear of the other bands, so no split-off energy is given.", "The remaining notes are on the crystal's structure and ground state.", "In our tests on crystals of molecules, so narrow a gap in r²SCAN+rVV10 was typically 25 to 40% narrower than HSE06's, which may itself be too narrow."]}, "run_times": {"this_property": ["r²SCAN single point, 2 runs (54 atoms): 6 s (24 k-points) and 36 s (84 k-points) on 16 vCPUs.", "r²SCAN single point with band energies, 3 runs (54 atoms, 24 k-points): from 17 s (bands at 24 k-points) to 37 s (bands at 45 k-points) on 16 vCPUs (Intel Xeon), summing to 87 s.", "r²SCAN+SOC single point with band energies (54 atoms, 24 k-points, with a search for the band edges over many further k-points): 42 s on 16 vCPUs (Intel Xeon).", "Together these used 46 vCPU-minutes."]}}